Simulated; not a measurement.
{"formula": "NaAg2LaCl6", "space_group": "R-3", "property": "effective masses", "method": {"name": "r²SCAN+rVV10 without spin–orbit coupling or phonons, as the bare bands' conductivity masses, averaged over each edge's carriers at 300 K", "program": "The DFT code and BoltzTraP2 26.3.1"}, "notes": ["A carrier's mass is the harmonic mean over directions.", "The distance to the next band is the least at one k-point, among the states within 0.1 eV of the edge.", "A density-of-states mass gives the effective density of states at 300 K, and can lie under the conductivity mass where a band isn't parabolic.", "Values are capped at 50 mₑ. A heavier mass is only rough, and the interpolation's noise can make it far too light.", "Coordinates of k are in the reciprocal axes of the conventional cell.", "The remaining notes are on the crystal's structure and ground state.", "r²SCAN+rVV10 puts Cu's and Ag's filled d levels too high, so such a compound's gap is typically 1 to 2 eV too narrow, and can close."], "caution": "Some of these results are doubtful; see the notes after them.", "values": {"electron_mass_mₑ": 6.3, "electron_masses_by_direction_mₑ": {"in the ab plane": 5.7, "along c": 8.3}, "electron_density_of_states_mass_mₑ": 2.5, "effective_density_of_conduction_states_at_300_K_per_cm3": 1e+20, "conduction_bottom_at": "Γ", "distance_to_the_next_conduction_band_eV": 0.02, "hole_mass_mₑ": 12, "hole_masses_by_direction_mₑ": {"in the ab plane": 8.4, "along c": "over 50"}, "hole_density_of_states_mass_mₑ": 25, "effective_density_of_valence_states_at_300_K_per_cm3": 3.2e+21, "valence_top_at": "near k = (0.62, −0.34, 0.72)", "distance_to_the_next_valence_band_eV": 0.0}, "structure": {"cell": {"a": 6.86, "c": 19.33}, "sites": [["Na", "3a", 0, 0, 0], ["Ag", "6c", 0, 0, 0.1812], ["La", "3b", 0, 0, 0.5], ["Cl", "18f", 0.0027, 0.3217, 0.0857]], "relaxed_in": "r²SCAN+rVV10", "starting_structure": "a calculated one from the Alexandria database"}, "ground_state": {"method": "r²SCAN+rVV10", "program": "dft", "energy_above_hull_meV_per_atom": 73, "magnetic_order": "none"}, "notes_on_the_results": {"notes": ["The valence band comes within 0.02 eV of its top at a point near k = (0.61, −0.33, 0.94) too.", "Holes, whose edge lies at a point near k = (0.62, −0.34, 0.72): 8.40 mₑ in the ab plane and 52 along c, with a harmonic mean of 11.7. Their band comes within 0.02 eV of that edge at a point near k = (0.61, −0.33, 0.94). Their density-of-states mass, with all bands and valleys, is 25.3 mₑ. At the edge's own wavevector, the next band lies 0.09 eV lower. Among the states within 0.1 eV of the edge, that vertical distance falls to zero.", "With spin–orbit coupling the conduction bottom is at a point near k = (0, 0, 0.75), so the electrons' masses may differ from these.", "A check of the slopes at some points suggests that the interpolation makes the electrons about 8% too heavy.", "A check of the slopes at some points suggests that the interpolation makes the holes about 8% too heavy.", "The remaining notes are on the crystal's structure and ground state.", "The crystal's relaxation began in space group P1 with 10 atoms in the primitive cell, and ended within 0.03 Å of the higher symmetry of space group R-3."], "on_the_method": {"known_error": "We have no test on bands as narrow as its electrons' and holes', whose masses depend strongly on the functional, and whose real carriers often hop as small polarons."}}, "run_times": {"this_property": ["r²SCAN+rVV10 single point with band energies, 5 runs (10 atoms, 48 k-points): from 18 s (bands at 112 k-points) to 28 s (bands at 320 k-points) on 16 vCPUs (Intel Xeon), summing to 2.0 min.", "r²SCAN+rVV10 single point with band energies (10 atoms, 48 k-points, bands at 1 k-point): 19 s on 4 vCPUs (Intel Xeon).", "BoltzTraP2, band interpolation and Boltzmann transport (10 atoms, 12 bands, 646 irreducible k-points): 13 s on 4 vCPUs (AMD EPYC).", "Together these used 35 vCPU-minutes."]}}